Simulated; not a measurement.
{"formula": "C15H11Br2N3Zn", "space_group": "C2/c", "property": "spin–orbit splittings at the band edges", "method": {"name": "r²SCAN with spin–orbit coupling", "program": "dft", "known_error": "In our tests on 11 semiconductors with no atom heavier than tellurium, r²SCAN's split-off energies were typically 5% under the measured ones (in Carrier and Wei, arXiv:cond-mat/0403409), while its gaps are usually too narrow, and its spin splittings have had only one test against measurement (Sakano et al., arXiv:1205.3005)."}, "notes": ["The bands, and so the gap, were made self-consistent with spin–orbit coupling, with no atom moved.", "The crystal has an inversion, which with time reversal keeps every level twofold, so no band's spins are split.", "Coordinates of k are in the reciprocal axes of the conventional cell.", "The remaining notes are on the crystal's structure and ground state.", "In a crystal of molecules, the gap in r²SCAN+rVV10 was typically 35 to 45% narrower than by G₀W₀ in our tests."], "values": {"r²SCAN_gap_without_the_coupling_eV": 2.74, "r²SCAN_gap_with_the_coupling_eV": 2.69, "valence_top_at": "near k = (0, 0.5, 0)", "conduction_bottom_at": "zone-boundary point k = (1, 0, 0)", "valence_spin_splitting_meV": 0, "valence_spin_splitting_coefficient_α_eV_Å": 0, "conduction_spin_splitting_meV": 0, "conduction_spin_splitting_coefficient_α_eV_Å": 0}, "structure": {"cell": {"a": 16.802, "b": 9.272, "c": 11.391, "beta": 127.37}, "sites": [["Zn", "4e", 0, 0.2416, 0.25], ["C", "4e", 0, 0.7212, 0.25], ["C", "8f", 0.0495, 0.0539, 0.7101], ["C", "8f", 0.0499, 0.2041, 0.7065], ["C", "8f", 0.1017, 0.0405, 0.1721], ["C", "8f", 0.1349, 0.2763, 0.1497], ["C", "8f", 0.158, 0.0117, 0.629], ["C", "8f", 0.1934, 0.2327, 0.1077], ["C", "8f", 0.2054, 0.0863, 0.0979], ["N", "4e", 0, 0.0165, 0.25], ["N", "8f", 0.0909, 0.1826, 0.1819], ["H", "4e", 0, 0.6044, 0.25], ["H", "8f", 0.0869, 0.2619, 0.6693], ["H", "8f", 0.1218, 0.3897, 0.1561], ["H", "8f", 0.164, 0.1264, 0.6174], ["H", "8f", 0.2272, 0.3137, 0.0822], ["H", "8f", 0.2508, 0.0464, 0.0665], ["Br", "8f", 0.1234, 0.3822, 0.4665]], "relaxed_in": "r²SCAN+rVV10", "starting_structure": "a measured one from the Crystallography Open Database"}, "ground_state": {"method": "r²SCAN+rVV10", "program": "dft", "energy_above_hull_meV_per_atom": 194, "magnetic_order": "none"}, "notes_on_the_results": {"notes": ["Without the coupling, neither edge is a threefold level that lies clear of the other bands, so no split-off energy is given.", "The remaining notes are on the crystal's structure and ground state.", "Its volume ends 5% smaller than in the measured structure from which it began. The calculation leaves out thermal and zero-point expansion."]}, "run_times": {"this_property": ["r²SCAN single point, 2 runs (64 atoms): 13 s (16 k-points) and 33 s (60 k-points) on 16 vCPUs (Intel Xeon).", "r²SCAN single point with band energies, 3 runs (64 atoms, 16 k-points): from 16 s (bands at 11 k-points) to 38 s (bands at 58 k-points) on 16 vCPUs (Intel Xeon), summing to 89 s.", "r²SCAN+SOC single point with band energies (64 atoms, 16 k-points, with a search for the band edges over many further k-points): 44 s on 16 vCPUs (Intel Xeon).", "Together these used 48 vCPU-minutes."]}}